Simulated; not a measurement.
{"formula": "Ti3V2Al3", "space_group": "Immm", "property": "Bader charges", "method": {"name": "r²SCAN, with Bader's analysis of the density", "program": "our DFT code", "known_error": "In our tests on over 100 crystals, our DFT code's and VASP's mean charges of an element differed by 0.01 e in the median, and by about 0.3 e at most, in perchlorates, where our DFT code's match a calculation with all the electrons."}, "notes": ["Sites are numbered by element in the order of the structure's list, and are given only where an element's atoms differ by 0.05 e or more.", "A Bader charge is not an oxidation state: in a salt it's usually smaller, and in an alloy it also counts how the atoms share the space.", "Our own script averages the atoms' charges, and gives any maximum of the density on a bond between two like atoms of a non-metal or metalloid to those atoms.", "Electrons between the atoms, as in an electride, count as an atom's unless the density has a maximum there.", "The remaining notes are on the crystal's structure and ground state.", "r²SCAN can give a metal moments that are too large, or that the real one lacks, and can choose the wrong order."], "structure": {"cell": {"a": 3.23, "b": 4.379, "c": 17.62}, "sites": [["Ti", "2a", 0, 0, 0], ["Ti", "4j", 0.5, 0, 0.3736], ["V", "4i", 0, 0, 0.2567], ["Al", "2c", 0.5, 0.5, 0], ["Al", "4j", 0.5, 0, 0.137]], "relaxed_in": "r²SCAN", "starting_structure": "a calculated one from the Alexandria database"}, "values": {"mean_charges_e": {"Ti": 0.81, "V": -0.04, "Al": -0.78}, "charges_of_unlike_sites_e": {"Al1": -1.04, "Al2": -0.65}, "mean_basin_volumes_Å3": {"Ti": 12.8, "V": 14.8, "Al": 18.9}}, "ground_state": {"method": "r²SCAN", "program": "our DFT code", "energy_above_hull_meV_per_atom": 58, "magnetic_order": "antiferromagnetic"}, "run_times": {"this_property": ["Our DFT code, r²SCAN single point with Bader charges (16 atoms, 352 k-points, spin-polarised): 65 s on 16 vCPUs (AMD EPYC)."]}}